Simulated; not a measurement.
{"formula": "CsNa2AgCl4", "space_group": "Cmcm", "property": "band gap", "method": {"name": "HSE06, without phonons or spin–orbit coupling, but for the values that name the coupling", "program": "dft"}, "notes": ["Coordinates of k are in the reciprocal axes of the conventional cell."], "structure": {"cell": {"a": 4.235, "b": 14.31, "c": 14.172}, "sites": [["Cs", "4c", 0, 0.1236, 0.25], ["Na", "8f", 0, 0.3756, 0.0486], ["Ag", "4c", 0, 0.8452, 0.25], ["Cl", "4a", 0, 0, 0], ["Cl", "4c", 0, 0.4428, 0.25], ["Cl", "8f", 0, 0.2533, 0.6024]], "relaxed_in": "r²SCAN+rVV10", "starting_structure": "a calculated one from the Alexandria database"}, "values": {"band_gap_eV": 4.74, "gap_type": "direct", "valence_top_at": "Γ", "conduction_bottom_at": "Γ", "least_direct_gap_eV": 4.74, "band_gap_with_spin_orbit_eV": 4.69}, "ground_state": {"method": "r²SCAN+rVV10", "program": "dft", "energy_above_hull_meV_per_atom": 51, "band_gap_eV": 3.8, "magnetic_order": "none"}, "notes_on_the_results": {"notes": ["The valence bands are as high at the zone-boundary point k = (0, 1, 0), to within 0.01 eV.", "The gap with spin–orbit coupling is HSE06's, less the 0.05 eV that the coupling takes from the gap in r²SCAN on this structure."], "on_the_method": {"known_error": "In our tests on ten ionic halides to which it gave 4 to 6 eV, HSE06 was 1.1 to 2.6 eV narrower than the measured band gap."}}, "run_times": {"this_property": ["HSE06 single point with band energies (16 atoms, 12 k-points, bands at 3 k-points): 27 s on 16 vCPUs (Intel Xeon).", "r²SCAN single point, 2 runs (16 atoms): 14 s (24 k-points) and 33 s (96 k-points) on 4 vCPUs (Intel Xeon).", "r²SCAN single point with band energies (16 atoms, 24 k-points, bands at 60 k-points): 22 s on 16 vCPUs (Intel Xeon).", "r²SCAN single point with band energies (16 atoms, 24 k-points, bands at 11 k-points): 22 s on 4 vCPUs (Intel Xeon).", "r²SCAN+SOC single point with band energies (16 atoms, 24 k-points, with a search for the band edges over many further k-points): 18 s on 16 vCPUs (Intel Xeon).", "Together these used 22 vCPU-minutes.", "Of these, the runs added for a study of the band edges with spin–orbit coupling (methods run: r²SCAN, r²SCAN+SOC) used 15 vCPU-minutes.", "A calculation may also rest on runs that weren't added for it."]}}